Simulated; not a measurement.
{"formula": "MnO(OH)", "space_group": "P2_1/c", "property": "lattice thermal conductivity", "of": {"temperature_K": 300}, "method": {"name": "the phonons' Boltzmann equation with three-phonon, four-phonon and isotope scattering but none by spins, and wave-like tunnelling between branches, on forces from r²SCAN+U", "program": "The DFT code, phono3py 4.13 and FourPhonon 1.3, with our own scripts for the force constants", "known_error": "In our test of r²SCAN near 300 K on 44 crystals that are bonded in three dimensions, it lay typically 13% above single crystals' measured values and 50% above polycrystals', and one in ten was off by a factor of 2. None of those was a metal or a magnet, or held hydrogen."}, "notes": ["The conductivity is a mean over directions, for the perfect lattice as it is at 0 K, whether or not that survives to this temperature.", "The force constants were fitted to the forces in 46 randomly displaced supercells, with Born charges found by perturbation theory with PBEsol+U, on the crystal as relaxed in that, with a U of 3.9 eV on Mn.", "The strongest bonds set the cubic forces' share, which says little of a loosely held atom.", "The carriers' medians are weighted by the heat that each mode carries, and that of the free path needn't be the product of the other two. These medians follow whichever modes still carry the heat, so more scattering can raise them.", "The carriers' speed along a direction is only its part that way, and the figures that name no direction are of the mean.", "Branches are counted from the lowest at each wavevector.", "The phonons' mesh has 343 wavevectors, and a listed mode's share of the heat is that of all its equivalent wavevectors together. The modes nearest Γ also stand for the longer waves that the mesh misses, so their shares, and those of the lowest frequencies, depend on the mesh.", "Tunnelling between branches is in the conductivity, and is left out of the shares of the heat and of the medians.", "The grains' walls are taken to scatter every phonon. The values by axis within one grain include tunnelling.", "The crystal is taken as perfectly ordered, and any mixing of its elements on one kind of site, as in a solid solution, would usually lower the conductivity, and greatly if their masses differ widely.", "Hydrogen's zero-point motion is large, and its effect on the force constants is left out. In our test, r²SCAN gave LiH 1.5 times its measured conductivity, and NaH 3 times a pressed pellet's.", "An element's sites are numbered in the order in which the structure lists them.", "The heat capacity and the diffusivity too are the vibrations' alone.", "Wavevectors q are in the reciprocal axes of the conventional cell.", "The remaining notes are on the crystal's structure and ground state.", "In our tests on oxides, the gap in r²SCAN with a U missed measured ones by 0.5 eV on average, and was about as often too wide as too narrow.", "r²SCAN+U can choose the wrong magnetic order, or give one to a crystal that really has none."], "caution": "The crystal's structure or ground state is in some doubt; see the notes after the results.", "values": {"conductivity_W_per_m_K": 19, "conductivity_by_axis_W_per_m_K": {"a": 19, "b": 9.9, "c": 20}, "principal_conductivities_W_per_m_K": [9.9, 13, 35], "isotopically_pure_conductivity_W_per_m_K": 19, "conductivity_in_100_nm_grains_W_per_m_K": 12, "conductivity_by_axis_within_one_100_nm_grain_W_per_m_K": {"a": 12, "b": 5.7, "c": 12}, "frequency_below_which_heat_is_carried_in_100_nm_grains_cm-1": {"50%": 132, "90%": 281}, "percent_of_heat_by_the_lowest_three_branches_in_100_nm_grains": 57, "lattice_thermal_diffusivity_mm2_per_s": 6.6, "isochoric_heat_capacity_MJ_per_m3_K": 2.89, "heat_carriers": {"median_free_path_nm": 44, "median_speed_km_per_s": 3.9, "median_lifetime_ps": 12, "percent_of_heat_capacity_that_carries_half_the_heat": 1.6}, "heat_carriers_along_the_best_direction": {"median_speed_km_per_s": 3.9, "median_lifetime_ps": 8.2, "percent_of_heat_capacity_that_carries_half_the_heat": 1.6}, "heat_carriers_along_the_worst_direction": {"median_speed_km_per_s": 2.7, "median_lifetime_ps": 14, "percent_of_heat_capacity_that_carries_half_the_heat": 0.51}, "frequency_below_which_heat_is_carried_cm-1": {"50%": 101, "90%": 229}, "percent_of_heat_by_frequency_cm-1": {"0 to 50": 11, "50 to 100": 39, "100 to 150": 22, "150 to 200": 9, "200 to 250": 13, "250 to 300": 2, "300 to 350": 2, "over 350": 3}, "percent_of_heat_by_branch": {"1": 23, "2": 21, "3": 25, "4": 3, "5": 2, "6": 3, "7 to 48": 22}, "modes_that_carry_the_most_heat": [{"branch": 3, "at": "q = (1/7, 0, 0)", "equivalent_wavevectors": 2, "frequency_cm-1": 78, "speed_km_per_s": 8.1, "lifetime_ps": 41, "percent_of_heat": 4.6}, {"branch": 3, "at": "q = (0, 0, 1/7)", "equivalent_wavevectors": 2, "frequency_cm-1": 79, "speed_km_per_s": 8.2, "lifetime_ps": 33, "percent_of_heat": 3.8}, {"branch": 3, "at": "q = (1/7, 1/7, 0)", "equivalent_wavevectors": 4, "frequency_cm-1": 90, "speed_km_per_s": 7.0, "lifetime_ps": 22, "percent_of_heat": 3.1}, {"branch": 3, "at": "q = (0, 1/7, 1/7)", "equivalent_wavevectors": 4, "frequency_cm-1": 90, "speed_km_per_s": 7.1, "lifetime_ps": 20, "percent_of_heat": 2.9}, {"branch": 1, "at": "q = (0, 1/7, 0)", "equivalent_wavevectors": 2, "frequency_cm-1": 31, "speed_km_per_s": 3.4, "lifetime_ps": 140, "percent_of_heat": 2.6}, {"branch": 1, "at": "q = (1/7, 1/7, −1/7)", "equivalent_wavevectors": 4, "frequency_cm-1": 51, "speed_km_per_s": 3.4, "lifetime_ps": 62, "percent_of_heat": 2.1}, {"branch": 1, "at": "q = (1/7, 0, −1/7)", "equivalent_wavevectors": 2, "frequency_cm-1": 42, "speed_km_per_s": 3.8, "lifetime_ps": 82, "percent_of_heat": 2.0}, {"branch": 2, "at": "q = (0, 0, 1/7)", "equivalent_wavevectors": 2, "frequency_cm-1": 43, "speed_km_per_s": 4.5, "lifetime_ps": 54, "percent_of_heat": 1.8}], "heat_capacity_weighted_anharmonic_linewidth_percent_of_frequency": 1.2, "cubic_forces_at_classical_thermal_displacements_percent_of_harmonic": 17, "four_phonon_percent_of_heat_carrying_phonons_scattering": 7, "tunnelling_percent_of_conductivity": 2}, "structure": {"cell": {"a": 5.308, "b": 5.3, "c": 5.315, "beta": 114.16}, "sites": [["Mn", "4e", 0.2362, 0.012, 0.2463], ["O", "4e", 0.1252, 0.1253, 0.8798], ["O", "4e", 0.3746, 0.6228, 0.1285], ["H", "4e", 0.2816, 0.5253, 0.2307]], "relaxed_in": "r²SCAN+U (U = 1.7 eV on Mn)", "starting_structure": "a measured one from the Crystallography Open Database"}, "ground_state": {"method": "r²SCAN+U", "program": "dft", "energy_above_hull_meV_per_atom": 0, "magnetic_order": "antiferromagnetic"}, "notes_on_the_results": {"notes": ["The direction of the lowest principal value lies along b.", "The forces are those of the antiferromagnetic state that was calculated, at 0 K. Its spins or orbitals then have less symmetry than the crystal, so the fit averages the force constants over their domains, and misses the harmonic forces by 0.8%. Heat that the spins carry is left out, and so is their scattering of phonons. That scattering would lower the lattice's part, above all where the spins are disordered. In our test at 300 K, MnF₂, MnO and MnTe, and NiO and Fe₂O₃ with a U, came out at 0.7 to 1.4 times their measured conductivities, but Cr₂O₃ at 3.4 times.", "The conductivity would be 8% higher without four-phonon scattering, and unchanged in the relaxation-time approximation.", "Our own correction for the longest sound waves, which phono3py's mesh samples poorly, gives 14% of the conductivity.", "By the fitted force constants, the lowest optical mode at Γ is 133 cm⁻¹, with 70% of its kinetic energy on Mn and 29% on O (14% on O2 and 14% on O1); and the lowest mode of the waves that double the cell, at q = (0, 1/2, 0), is 96 cm⁻¹, with 66% of its kinetic energy on Mn and 32% on O (16% on O1 and 16% on O2). A mode can be low because its atoms are heavy, so these shares needn't show which atom is held most loosely.", "A separate calculation of its harmonic spectrum, by frozen waves, found no imaginary mode at its own wavevectors.", "The remaining notes are on the crystal's structure and ground state.", "In its magnetic order, a distortion shifts atoms by up to 0.02 Å, which is averaged out in the structure that is given."]}, "run_times": {"this_property": ["Drawing of randomly displaced supercells: 3 s on 4 vCPUs (Intel Xeon).", "r²SCAN+U single point, 50 runs (spin-polarised): from 27 s (96 atoms, 12 k-points) to 2.7 min (160 atoms, 12 k-points) on 16 vCPUs (AMD EPYC), summing to 55 min.", "PBEsol+U single point, 2 runs (32 atoms, 36 k-points, spin-polarised): 22 to 26 s each on 4 vCPUs (AMD EPYC).", "PBEsol+U single point (32 atoms, 150 k-points, spin-polarised): 22 s on 16 vCPUs (AMD EPYC).", "PBEsol+U search for the lowest filling of the orbitals (32 atoms, 12 k-points, spin-polarised, light settings): 21 s on 4 vCPUs (AMD EPYC).", "PBEsol+U relaxation (32 atoms, 36 k-points, spin-polarised, 8 steps): 24 s on 16 vCPUs (AMD EPYC).", "PBEsol+U single point with band energies, 2 runs (32 atoms, 150 k-points, spin-polarised): 25 s (bands at 24 k-points) and 49 s (bands at 91 k-points) on 16 vCPUs (AMD EPYC).", "PBEsol+U DFPT permittivity and Born charges with their ground state (32 atoms, 60 k-points, further k-points of its own for the field's response, spin-polarised): 51 s on 16 vCPUs (AMD EPYC).", "phono3py and FourPhonon, phonon Boltzmann transport with three-phonon scattering and randomly sampled four-phonon processes, after a fit of force constants to given forces (16 atoms, 343 three-phonon q-points): 2.8 min on 16 vCPUs (AMD EPYC).", "Together these used 16 vCPU-hours."]}}